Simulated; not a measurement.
{"formula": "LiTiIrSi", "space_group": "F-43m", "property": "refractive index and optical absorption", "method": {"name": "r²SCAN by independent particles, moved to HSE06's gap, without excitons, local fields, phonons or spin–orbit coupling", "program": "dft", "known_error": "In our tests on 54 crystals with direct gaps over 1.2 eV, it missed the refractive index measured below the gap by 3% on average, while Abbe numbers were about a quarter too high, and absorption near the edge was often only half the measured."}, "notes": ["If p, d or f levels of Ir form a band edge, spin–orbit coupling mixes them, which can brighten a weak or forbidden transition, though not one that parity forbids.", "The onsets share the error of HSE06's gap. In our tests on nine compounds of Pd, Pt or Ir without moments, none an oxide, fluoride or chloride, HSE06 missed the measured gap by 0.3 eV on average, either way.", "Coordinates of k are in the reciprocal axes of the conventional cell.", "The remaining notes are on the crystal's structure and ground state.", "In an intermetallic compound, boride, carbide or silicide of a transition metal, the gap in r²SCAN can be too wide as well as too narrow."], "caution": "Some of these results are doubtful; see the notes after them.", "structure": {"cell": {"a": 5.955}, "sites": [["Li", "4a", 0, 0, 0], ["Ti", "4c", 0.25, 0.25, 0.25], ["Ir", "4b", 0.5, 0.5, 0.5], ["Si", "4d", 0.75, 0.75, 0.75]], "relaxed_in": "r²SCAN", "starting_structure": "a calculated one from the Open Quantum Materials Database"}, "values": {"refractive_index_at_long_wavelengths": 3.86, "electronic_permittivity": 14.9, "refractive_index_at_589_nm": 4.64, "abbe_number": null, "onset_of_direct_absorption_at_1_per_μm_eV": 2.42, "onset_above_band_gap_eV": 0.6, "onset_of_direct_absorption_at_10_per_μm_eV": 2.44, "direct_absorption_at_589_nm_per_μm": 0, "efficiency_of_an_ideal_solar_cell_0.5_μm_thick_by_direct_absorption_percent": 10.0}, "ground_state": {"method": "r²SCAN", "program": "dft", "energy_above_hull_meV_per_atom": 0, "magnetic_order": "none"}, "notes_on_the_results": {"notes": ["Every transition is moved up by 0.52 eV, which makes the least direct gap 2.42 eV, as in HSE06. The band gap in HSE06 is 1.82 eV, and without phonons nothing is absorbed between the two.", "The transition across r²SCAN's least direct gap, at a point near k = (0.54, 0.53, 0), is weak: its Kane energy 2|p|²/m is 0.08 eV, as a mean over polarisations. The first transition at that point whose mean Kane energy is 1 eV or more lies 0.95 eV higher. But absorption is strong just above that gap, so the transition across the least direct gap doesn't describe the edge.", "Up to 9 eV, the mean ε₂, smoothed by 0.1 eV, has peaks of 31 at 3.2 eV, 28 at 4.8 eV and 14 at 6.9 eV.", "The index rises by 0.7320 from 656 to 486 nm, for an Abbe number of 5.0, which doesn't count, since the crystal absorbs at or near those wavelengths.", "Sunlight (AM1.5G) offers 19.1 mA/cm² above the band gap of 1.82 eV, of which a film 500 nm thick on a mirror, with no reflection at its front, absorbs 7.3 by direct transitions. With only the radiative loss of a perfect absorber with that gap, a film's efficiency would be 10.0%. With so indirect a gap a real film also absorbs with a phonon's help, as silicon does, and could be far more efficient.", "Spin–orbit coupling, which is left out, narrows the least direct gap by 0.12 eV, and may move the onsets by as much."]}, "run_times": {"this_property": ["HSE06 single point with band energies (4 atoms, 7×7×7 k-mesh, bands at 5 k-points): 19 s on 16 vCPUs (Intel Xeon).", "r²SCAN single point with independent-particle optics (4 atoms, 7×7×7 k-mesh, 41 bands, k·p interpolation between the k-points): 15 s on 4 vCPUs (Intel Xeon).", "r²SCAN single point with independent-particle optics (4 atoms, 7×7×7 k-mesh, 1 k-point for the optics, 17 empty bands): 7 s on 4 vCPUs (Intel Xeon).", "Together these used 6.5 vCPU-minutes."]}}